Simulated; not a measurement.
{"formula": "Tl2Pb(SeO4)2", "space_group": "R-3m", "property": "phonon spectrum", "method": {"name": "harmonic phonons by finite displacements in r²SCAN+rVV10", "program": "Our DFT code for the forces and phonopy 4.13 for the interpolation, with our own scripts for the force constants and sums", "known_error": "In our tests of r²SCAN, 11 of 136 crystals with a measured structure had an imaginary mode, and in 7 crystals whose lowest mode was at 20i to 73i cm⁻¹, VASP's lay within 9 cm⁻¹ of it."}, "notes": ["The force constants are from frozen waves at 4 distinct wavevectors, on a superlattice that is at least 11 Å across.", "The LO–TO splitting is from Born charges and ε∞ found by perturbation theory in our DFT code with r²SCAN.", "The optical frequencies at Γ are without the shift of the longitudinal modes.", "The zone's boundary is listed only where a wave doubles the cell.", "The dispersion's lines are in the reciprocal axes of the conventional cell, and run from Γ up to the wave that doubles the primitive cell. A point with * is interpolated, which is least sure for the lowest branches, and can make a real mode imaginary. At ζ = 0 the longitudinal modes have their shift for that direction.", "A negative frequency is an imaginary one.", "Wavevectors q are in the reciprocal axes of the conventional cell.", "The vibrations are calculated without spin–orbit coupling, which can shift them with such heavy atoms.", "The remaining notes are on the crystal's structure and ground state.", "The gap in r²SCAN+rVV10 is typically 20 to 30% too narrow, by our tests.", "With spin–orbit coupling a gap in r²SCAN+rVV10 is usually too narrow, so it needn't be nearer the real one than the gap without."], "caution": "Some of these results are doubtful; see the notes after them.", "structure": {"cell": {"a": 5.724, "c": 21.971}, "sites": [["Tl", "6c", 0, 0, 0.2002], ["Pb", "3a", 0, 0, 0], ["Se", "6c", 0, 0, 0.3965], ["O", "6c", 0, 0, 0.3218], ["O", "18h", 0.157, 0.843, 0.5779]], "relaxed_in": "r²SCAN+rVV10", "starting_structure": "a calculated one from the Materials Cloud three-dimensional crystals database, as copied in the data set Massive Atomic Diversity"}, "values": {"has_imaginary_modes": true, "most_imaginary_frequency_cm-1": -34, "most_imaginary_at": "q = (0, 0, 3/2)", "highest_frequency_cm-1": 901, "optical_frequencies_at_gamma_cm-1": [-26, -26, 49, 49, 53, 53, 59, 77, 84, 98, 98, 116, 116, 122, 122, 124, 126, 126, 308, 308, 324, 324, 367, 367, 387, 387, 404, 451, 818, 818, 818, 824, 824, 827, 866, 867], "highest_longitudinal_frequency_at_gamma_cm-1": 901, "frequencies_at_zone_boundary_cm-1": {"q = (0, 0, 3/2)": [-34, -34, 32, 32, 36, 36, 46, 58, 58, 66, 76, 94, 94, 112, 112, 114, 118, 133, 134, 135, 135, 307, 307, 326, 326, 366, 366, 388, 388, 445, 445, 815, 815, 822, 827, 828, 828, 869, 901], "q = (1/2, 0, 1/2)": [-25, 31, 31, 39, 39, 42, 51, 55, 64, 67, 77, 80, 83, 105, 105, 108, 115, 125, 135, 155, 164, 309, 309, 325, 358, 368, 383, 385, 397, 419, 424, 818, 821, 821, 824, 825, 858, 865, 881], "q = (0, 1/2, 1)": [-16, 30, 31, 39, 41, 48, 50, 61, 66, 67, 77, 82, 86, 108, 111, 111, 116, 124, 132, 149, 164, 311, 315, 323, 349, 367, 386, 388, 399, 404, 432, 815, 821, 821, 826, 834, 857, 870, 870]}, "dispersion_cm-1": {"(ζ, 0, 0)": {"ζ = 0": [-26, 0, 0, 0, 19, 49, 53, 53, 59, 72, 77, 84, 98, 98, 115, 116, 122, 124, 126, 126, 167, 308, 311, 324, 324, 367, 387, 387, 404, 407, 451, 818, 818, 824, 824, 827, 866, 866, 876], "ζ = 3/4*": [-28, 23, 29, 31, 39, 47, 52, 56, 59, 62, 74, 88, 94, 99, 108, 113, 121, 126, 136, 144, 158, 307, 319, 326, 330, 368, 376, 386, 387, 432, 437, 816, 819, 825, 825, 829, 845, 867, 887], "ζ = 1*": [-32, -32, 24, 24, 40, 41, 41, 57, 57, 61, 80, 95, 95, 114, 114, 114, 117, 130, 134, 134, 137, 308, 308, 325, 325, 366, 366, 387, 387, 441, 448, 816, 816, 822, 827, 827, 827, 868, 901], "ζ = 3/2": [-16, 30, 31, 39, 41, 48, 50, 61, 66, 67, 77, 82, 86, 108, 111, 111, 116, 124, 132, 149, 164, 311, 315, 323, 349, 367, 386, 388, 399, 404, 432, 815, 821, 821, 826, 834, 857, 870, 870]}, "(ζ, ζ, 0)": {"ζ = 0": [-26, 0, 0, 0, 19, 49, 53, 53, 59, 72, 77, 84, 98, 98, 115, 116, 122, 124, 126, 126, 167, 308, 311, 324, 324, 367, 387, 387, 404, 407, 451, 818, 818, 824, 824, 827, 866, 866, 876], "ζ = 1/3*": [14, 19, 33, 37, 39, 46, 56, 58, 65, 79, 81, 84, 85, 99, 104, 105, 127, 128, 147, 150, 150, 303, 323, 324, 346, 365, 391, 392, 402, 409, 421, 815, 816, 826, 827, 829, 861, 867, 870], "ζ = 1/2": [-16, 30, 31, 39, 41, 48, 50, 61, 66, 67, 77, 82, 86, 108, 111, 111, 116, 124, 132, 149, 164, 311, 315, 323, 349, 367, 386, 388, 399, 404, 432, 815, 821, 821, 826, 834, 857, 870, 870]}, "(0, 0, ζ)": {"ζ = 0": [-26, -26, 0, 0, 0, 49, 49, 53, 53, 59, 84, 98, 98, 115, 116, 122, 122, 124, 126, 126, 141, 308, 308, 324, 324, 367, 367, 387, 387, 437, 451, 818, 818, 821, 824, 824, 827, 866, 901], "ζ = 3/4*": [-30, -30, 18, 18, 33, 44, 44, 56, 56, 60, 82, 96, 96, 115, 116, 116, 117, 128, 132, 132, 138, 308, 308, 325, 325, 366, 366, 387, 387, 439, 449, 816, 816, 821, 826, 826, 827, 868, 901], "ζ = 3/2": [-34, -34, 32, 32, 36, 36, 46, 58, 58, 66, 76, 94, 94, 112, 112, 114, 118, 133, 134, 135, 135, 307, 307, 326, 326, 366, 366, 388, 388, 445, 445, 815, 815, 822, 827, 828, 828, 869, 901]}}, "density_of_states": {"bin_width_cm-1": 50, "percent_of_modes": [13, 19, 16, 3, 0, 0, 10, 10, 6, 0, 0, 0, 0, 0, 0, 0, 13, 7, 0], "percent_imaginary": 2.4}, "mean_frequency_cm-1": null, "zero_point_energy_meV_per_atom": null, "vibrational_entropy_J_per_K_mol_atoms": null, "isochoric_heat_capacity_J_per_K_mol_atoms": null}, "ground_state": {"method": "r²SCAN+rVV10", "program": "our DFT code", "energy_above_hull_meV_per_atom": 0, "magnetic_order": "none"}, "notes_on_the_results": {"notes": ["There are imaginary modes at 4 of the 4 wavevectors that were calculated. The lowest calculated mode is 34i cm⁻¹ at q = (0, 0, 3/2). It has 57% of its kinetic energy on Pb and 42% on O, and moves the atoms mostly perpendicular to c. O moves furthest. So the crystal would distort at 0 K, unless zero-point motion prevents it. Heat can make such a structure stable, which harmonic phonons can't show.", "The sums over the modes don't count as values, since they need every mode to be real. With every imaginary mode, which is 2.4% of all, taken as a real one of the same size, the sums over the zone give a mean frequency of 310 cm⁻¹, a zero-point energy of 57.6 meV per atom, and at 298 K an entropy of 32.6 and a heat capacity of 19.7 J/(K·mol of atoms). The lowest gap in the spectrum runs from 167 to 303 cm⁻¹."]}, "run_times": {"this_property": ["Our DFT code, r²SCAN+rVV10 single point, 13 runs (13 atoms, 4×4×4 k-mesh): 11 to 23 s each on 4 vCPUs (AMD EPYC), summing to 3.6 min.", "Our DFT code, r²SCAN+rVV10 single point, 32 runs (26 atoms, 32 k-points): 11 to 19 s each on 16 vCPUs (AMD EPYC), summing to 7.0 min.", "Our DFT code, r²SCAN DFPT permittivity and Born charges with their ground state (13 atoms, 50 k-points, further k-points of its own for the field's response): 11 s on 16 vCPUs (AMD EPYC).", "phonopy, phonon spectrum and thermal properties from given force constants (13 atoms): 11 s on 4 vCPUs (Intel Xeon).", "phonopy, phonon density of states from given force constants (13 atoms): 5 s on 4 vCPUs (Intel Xeon).", "phonopy, phonon dispersion from given force constants (13 atoms): 2 s on 4 vCPUs (Intel Xeon).", "Together these used 2.2 vCPU-hours."]}}